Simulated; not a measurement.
{"formula": "Sc3MnGa3", "space_group": "C2/m", "property": "Bader charges", "method": {"name": "r²SCAN, with Bader's analysis of the density", "program": "our DFT code", "known_error": "In our tests on over 100 crystals, our DFT code's and VASP's mean charges of an element differed by 0.01 e in the median, and by about 0.3 e at most, in perchlorates, where our DFT code's match a calculation with all the electrons."}, "notes": ["Sites are numbered by element in the order of the structure's list, and are given only where an element's atoms differ by 0.05 e or more.", "A Bader charge is not an oxidation state: in a salt it's usually smaller, and in an alloy it also counts how the atoms share the space.", "Our own script averages the atoms' charges, and gives any maximum of the density on a bond between two like atoms of a non-metal or metalloid to those atoms.", "Electrons between the atoms, as in an electride, count as an atom's unless the density has a maximum there.", "The remaining notes are on the crystal's structure and ground state.", "r²SCAN can give a metal moments that are too large, or that the real one lacks, and can choose the wrong order."], "structure": {"cell": {"a": 10.372, "b": 4.124, "c": 13.27, "beta": 109.45}, "sites": [["Sc", "4i", 0.0216, 0, 0.3782], ["Sc", "4i", 0.1036, 0, 0.9221], ["Sc", "4i", 0.2356, 0, 0.2262], ["Mn", "4i", 0.2619, 0, 0.6012], ["Ga", "4i", 0.3714, 0, 0.4527], ["Ga", "4i", 0.3863, 0, 0.9252], ["Ga", "4i", 0.4769, 0, 0.7696]], "relaxed_in": "r²SCAN", "starting_structure": "a calculated one from the Alexandria database"}, "values": {"mean_charges_e": {"Sc": 1.5, "Mn": -0.18, "Ga": -1.44}, "charges_of_unlike_sites_e": {"Ga1": -1.19, "Ga2": -1.5, "Ga3": -1.63}, "mean_basin_volumes_Å3": {"Sc": 12.7, "Mn": 17.9, "Ga": 25.9}}, "ground_state": {"method": "r²SCAN", "program": "our DFT code", "energy_above_hull_meV_per_atom": 24, "magnetic_order": "ferromagnetic"}, "run_times": {"this_property": ["Our DFT code, r²SCAN single point with Bader charges (14 atoms, 384 k-points, spin-polarised): 75 s on 16 vCPUs (AMD EPYC)."]}}